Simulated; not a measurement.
{"formula": "SrCaPd2As2", "space_group": "P-3m1", "property": "Bader charges", "method": {"name": "r²SCAN, with Bader's analysis of the density", "program": "our DFT code", "known_error": "In our tests on over 100 crystals, our DFT code's and VASP's mean charges of an element differed by 0.01 e in the median, and by about 0.3 e at most, in perchlorates, where our DFT code's match a calculation with all the electrons."}, "notes": ["A Bader charge is not an oxidation state: in a salt it's usually smaller, and in an alloy it also counts how the atoms share the space.", "Our own script averages the atoms' charges, and gives any maximum of the density on a bond between two like atoms of a non-metal or metalloid to those atoms.", "Electrons between the atoms, as in an electride, count as an atom's unless the density has a maximum there."], "values": {"mean_charges_e": {"Sr": 1.44, "Ca": 1.46, "Pd": -0.62, "As": -0.83}, "mean_basin_volumes_Å3": {"Sr": 19.1, "Ca": 14.0, "Pd": 24.3, "As": 26.9}}, "structure": {"cell": {"a": 4.254, "c": 8.629}, "sites": [["Sr", "1a", 0, 0, 0], ["Ca", "1b", 0, 0, 0.5], ["Pd", "2d", "1/3", "2/3", 0.2626], ["As", "2d", "1/3", "2/3", 0.7404]], "relaxed_in": "r²SCAN", "starting_structure": "a calculated one from the Alexandria database"}, "ground_state": {"method": "r²SCAN", "program": "our DFT code", "energy_above_hull_meV_per_atom": 6, "magnetic_order": "none"}, "run_times": {"this_property": ["Our DFT code, r²SCAN single point with Bader charges (6 atoms, 882 k-points): 16 s on 4 vCPUs (AMD EPYC)."]}}